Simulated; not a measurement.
{"formula": "Sr2Co2O5", "space_group": "Ima2", "property": "a calculation that gave no result", "of": "the elastic constants, and the bulk, shear and Young's moduli", "method": {"name": "small strains, starting from the crystal as relaxed in revTPSS", "program": "VASP 6.6.1", "in_general": "The cell is strained slightly along each independent direction, its atoms are relaxed, and the elastic constants are read from the stresses, in the ground state's own method and magnetic order. The moduli are Hill's means for a dense polycrystal at 0 K. They say how a perfect crystal gives at first, and nothing of when it yields or breaks. Our DFT code, VASP or ABINIT gives the forces and stresses, and our own scripts fit the constants to them. Outside our DFT code they also relax the atoms, and they correct VASP's stress for its cutoff."}, "notes": ["Its times may leave out other runs that it had begun."], "structure": {"cell": {"a": 16.083, "b": 5.436, "c": 5.368}, "sites": [["Sr", "8c", 0.1089, 0.0051, 0], ["Co", "4a", 0, 0, 0.4981], ["Co", "4b", 0.25, 0.5637, 0.0347], ["O", "4b", 0.25, 0.6135, 0.391], ["O", "8c", 0.0021, 0.7487, 0.2496], ["O", "8c", 0.141, 0.0165, 0.4932]], "relaxed_in": "revTPSS", "starting_structure": "a measured one from the Crystallography Open Database"}, "notes_on_the_results": {"notes": ["It was stopped before it finished."]}, "run_times": {"this_calculation": ["VASP, check of an input that wasn't run, unfinished: 1 s on 32 vCPUs (AMD EPYC).", "VASP, check of an input that wasn't run, unfinished, 2 runs: 2 to 3 s each on 16 vCPUs (AMD EPYC).", "VASP, revTPSS single point (36 atoms, 120 k-points, spin-polarised): 7.3 h on 32 vCPUs (AMD EPYC).", "VASP, revTPSS single point, 7 runs (spin-polarised): from 9.7 min (18 atoms, 64 k-points, light settings) to 7.0 h (36 atoms, 36 k-points, light settings) on 16 vCPUs (AMD EPYC), summing to 28 h.", "VASP, revTPSS single point, 3 runs (18 atoms, spin-polarised, light settings): from 26 min (64 k-points) to 2.3 h (72 k-points) on 4 vCPUs (AMD EPYC), summing to 3.2 h.", "VASP, revTPSS single point, with its SCF unconverged, 4 runs (36 atoms, 32 k-points, spin-polarised, light settings): 3.9 to 5.5 h each on 16 vCPUs (AMD EPYC), summing to 19 h.", "The learned potential PET-OMat, finite-difference Hessian to precondition DFT's relaxation, 3 runs: from 11 s (18 atoms) to 18 s (36 atoms) on 4 vCPUs, summing to 41 s.", "VASP, revTPSS relaxation, unfinished (36 atoms, 60 k-points, spin-polarised): 5.0 h on 32 vCPUs (AMD EPYC).", "VASP, revTPSS single point, unfinished (36 atoms, 120 k-points, spin-polarised): 20 h on 32 vCPUs (AMD EPYC).", "VASP, revTPSS relaxation (18 atoms, 120 k-points, spin-polarised, 5 steps): 50 min on 16 vCPUs (AMD EPYC).", "Together these used 1800 vCPU-hours."]}}